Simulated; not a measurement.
{"formula": "EuZnSi", "space_group": "P6_3/mmc", "property": "magnetic ordering temperature, exchange couplings and magnons", "method": {"name": "r²SCAN+U (U = 5.4 eV on Eu) linear response, with a classical Monte Carlo", "program": "The DFT code and UppASD 6.0.2"}, "notes": ["These values belong to the calculated collinear order, which may well not be the real one, and another order would have others.", "The spins are turned slightly, with all the electrons free to relax, and the energy is mapped on E = −Σ J e·e over pairs of unit vectors, so a positive J favours parallel spins.", "The model leaves out anisotropy, which can hold a collinear order against a small gain.", "The Curie–Weiss temperature is much rougher than an ordering temperature, and can have the wrong sign where couplings compete.", "A coupling's neighbours are the number of such pairs that an atom of its first site has, on average.", "The remaining notes are on the crystal's structure and ground state.", "r²SCAN puts Eu's filled 4f levels too high, which narrows the gap of a compound of divalent Eu or closes it, and its volume can be 5% too small.", "r²SCAN can choose the wrong magnetic order in a metal."], "caution": "Some of these results are doubtful; see the notes after them.", "values": {"curie_temperature_K": null, "mean_field_temperature_K": null, "curie_weiss_temperature_K": 5.4, "model_keeps_the_order": false, "magnon_bandwidth_meV": null, "mean_spins_with_what_they_induce_μB": {"Eu": 7.05}, "chief_couplings": [{"pair": "Eu–Eu", "distance_Å": 4.21, "neighbours": 6, "J_meV": 0.05}, {"pair": "Eu–Eu", "distance_Å": 4.3, "neighbours": 2, "J_meV": 1.02}, {"pair": "Eu–Eu", "distance_Å": 6.02, "neighbours": 12, "J_meV": -0.3}, {"pair": "Eu–Eu", "distance_Å": 7.29, "neighbours": 6, "J_meV": -0.1}, {"pair": "Eu–Eu", "distance_Å": 8.46, "neighbours": 12, "J_meV": 0.29}, {"pair": "Eu–Eu", "distance_Å": 11.28, "neighbours": 6, "J_meV": -0.15}, {"pair": "Eu–Eu", "distance_Å": 11.28, "neighbours": 6, "J_meV": 0.04}]}, "structure": {"cell": {"a": 4.208, "c": 8.608}, "sites": [["Eu", "2a", 0, 0, 0], ["Zn", "2c", "1/3", "2/3", 0.25], ["Si", "2d", "1/3", "2/3", 0.75]], "relaxed_in": "r²SCAN", "starting_structure": "a measured one from the Crystallography Open Database"}, "ground_state": {"method": "r²SCAN", "program": "dft", "energy_above_hull_meV_per_atom": 0, "magnetic_order": "ferromagnetic"}, "notes_on_the_results": {"notes": ["Europium's couplings are weak, so they can be sensitive to the PAW data, to the U, and to the orbitals on which that acts, which here are orthogonalised pseudo-atomic ones.", "In this calculation it is a metal.", "All of one atom's couplings add up to: Eu +1.38 meV. The model fades them out between 12 and 24 Å, and each sum is of the faded ones, though the chief couplings are given whole. Couplings that aren't listed change these sums markedly.", "Cooled in UppASD, the model ends in a spiral with a period of about 6.3 Å, 2.2 meV per spin below this order. That gain is 76.5% of the cooled state's energy. In that state the Eu–Eu pairs at 6.02 Å that are parallel in this order have a mean cosine of −0.50, and the Eu–Eu pairs at 11.94 Å that are parallel in this order have a mean cosine of −0.50.", "In a classical Monte Carlo (UppASD) the cooled state orders at 18 K, against 23 K in mean field. Since that state isn't the collinear order that was calculated, neither of its temperatures is given as a value. Couplings from small turns may not hold so far from the calculated order, so they suggest only that turning some spins would lower it.", "The response is on a k-mesh of 864 points, with a smearing of 0.1 eV.", "A metal's distant couplings converge slowly. In our test on 142 metals of up to 16 atoms, by the force theorem, a k-mesh 1.5 times as fine, with the couplings faded out by 36 Å, changed the mean-field temperature by a median 1%. It changed those stiffnesses and magnon speeds that we would give as values by a median 3%, and one in ten by over 14%, and it reversed the order's stability against small turns in 9 of the metals.", "The remaining notes are on the crystal's structure and ground state.", "Learned potentials relaxed some other structures of this formula and put them higher, and DFT didn't calculate them, so one may still be lower."]}, "run_times": {"this_property": ["r²SCAN+U single point (6 atoms, 196 k-points, spin-polarised, light settings): 9 s on 4 vCPUs (AMD EPYC).", "r²SCAN+U single point with exchange couplings (6 atoms, 864 k-points, spin-polarised): 7.6 min on 16 vCPUs (Intel Xeon).", "UppASD, classical Heisenberg Monte Carlo temperature scan with the model's ground state (2 spins and 898 couplings per cell, supercells of some thousands of spins): 6.7 min on 2 vCPUs (AMD EPYC).", "Together these used 2.3 vCPU-hours."]}}